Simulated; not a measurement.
{"formula": "Cs2(NO2)(NO3)", "space_group": "Ima2", "property": "refractive index and optical absorption", "method": {"name": "r²SCAN by independent particles, moved to HSE06's gap, without excitons, local fields, phonons or spin–orbit coupling", "program": "dft", "known_error": "In our tests on 54 crystals with direct gaps over 1.2 eV, it missed the refractive index measured below the gap by 3% on average, while Abbe numbers were about a quarter too high, and absorption near the edge was often only half the measured."}, "notes": ["Local fields, which are strong in a molecule or a molecular ion, would lower the index most along its bonds, and can halve the birefringence.", "The nitrite ion also absorbs light near 3.5 eV, by an excitation within the ion, which a band gap leaves out (in water at 354 nm: Holliman et al., 2017, Sci. Rep. 7, 11105).", "Coordinates of k are in the reciprocal axes of the conventional cell.", "The remaining notes are on the crystal's structure and ground state.", "The gap in r²SCAN is typically 20 to 30% too narrow, by our tests."], "structure": {"cell": {"a": 17.398, "b": 6.63, "c": 5.996}, "sites": [["Cs", "8c", 0.1149, 0.006, 0], ["N", "4a", 0, 0, 0.4942], ["N", "4b", 0.25, 0.024, 0.4532], ["O", "4b", 0.25, 0.1737, 0.324], ["O", "8c", -0.0011, 0.1593, 0.6081], ["O", "8c", 0.1874, 0.5505, 0.0157]], "relaxed_in": "r²SCAN", "starting_structure": "a calculated one from the Alexandria database"}, "values": {"refractive_index_at_long_wavelengths": 1.59, "electronic_permittivity": 2.52, "refractive_index_at_589_nm": 1.61, "refractive_index_at_589_nm_by_polarisation": {"along a": 1.6, "along b": 1.68, "along c": 1.54}, "birefringence_at_long_wavelengths": 0.124, "birefringence_at_589_nm": 0.135, "abbe_number": 44, "onset_of_direct_absorption_at_1_per_μm_eV": 4.34, "onset_above_band_gap_eV": 0.09, "onset_of_direct_absorption_at_10_per_μm_eV": 6.37, "direct_absorption_at_589_nm_per_μm": 0, "efficiency_of_an_ideal_solar_cell_0.5_μm_thick_by_direct_absorption_percent": 0.0}, "ground_state": {"method": "r²SCAN", "program": "dft", "energy_above_hull_meV_per_atom": 10, "magnetic_order": "none"}, "notes_on_the_results": {"notes": ["Every transition is moved up by 1.41 eV, which makes the least direct gap 4.34 eV, as in HSE06. The band gap in HSE06 is 4.25 eV, and without phonons nothing is absorbed between the two.", "The transition across r²SCAN's least direct gap, at the zone-boundary point k = (0, 0.5, 0.5), is forbidden or nearly so: its Kane energy 2|p|²/m is under 0.01 eV. The first transition at that point whose mean Kane energy is 1 eV or more lies 2.34 eV higher.", "Some polarisation reaches 1 per μm at 4.34 eV, and each has done so by 5.35 eV. But they don't all reach it at once until 6.38 eV. By axis, it is first reached at 4.34 eV along a, 5.35 eV along b and 4.34 eV along c.", "Up to 11 eV, the mean ε₂, smoothed by 0.1 eV, has peaks of 4.0 at 6.7 eV, 5.8 at 7.1 eV and 2.0 at 10.8 eV.", "The onsets share the error of HSE06's gap. In our tests on crystals other than halides to which it gave 4 to 6 eV, HSE06 missed 14 measured band gaps by 0.4 eV on average, nearly always too narrow, and 28 edges of absorption by as much, either way."]}, "run_times": {"this_property": ["HSE06 single point with band energies (18 atoms, 32 k-points, bands at 5 k-points): 34 s on 16 vCPUs (AMD EPYC).", "r²SCAN single point with independent-particle optics (18 atoms, 64 k-points, 126 bands, k·p interpolation between the k-points): 72 s on 4 vCPUs (AMD EPYC).", "r²SCAN single point with independent-particle optics (18 atoms, 64 k-points, 1 k-point for the optics, 33 empty bands): 35 s on 4 vCPUs (AMD EPYC).", "Together these used 16 vCPU-minutes."]}}